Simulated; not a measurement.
{"formula": "NbIrSn", "space_group": "F-43m", "property": "second-order optical susceptibility", "method": {"name": "r²SCAN perturbation theory to third order, for the electrons at low frequency with the ions held", "program": "The DFT code, with our own scripts for the figures over directions", "known_error": "In our tests on CdTe, ZnGeP₂, GaAs and ZnO, whose gaps in r²SCAN are under 1.5 eV, the largest entries were 1.2, 1.2, 1.35 and 3.2 times those measured with infrared light (ZnO's by Zu et al., arXiv:2304.14532), and a smaller entry was far rougher."}, "notes": ["The response has local fields but no excitons, and keeps r²SCAN's own gap, which is about 0.9 eV on its k-mesh, though a mesh can miss the band edges.", "d is half of χ⁽²⁾, in Voigt's notation with x, y and z along a, b and c. Symmetry, and Kleinman's at low frequency, gives the entries that aren't listed, and all change sign in the inverted crystal.", "A powder's d is Kurtz and Perry's root mean square over orientations, which ignores phase matching. The largest d is a size, without its sign.", "A direction in square brackets is a lattice vector's.", "The values leave out spin–orbit coupling.", "The remaining notes are on the crystal's structure and ground state.", "In an intermetallic compound, boride, carbide or silicide of a transition metal, the gap in r²SCAN can be too wide as well as too narrow."], "structure": {"cell": {"a": 6.202}, "sites": [["Nb", "4a", 0, 0, 0], ["Ir", "4c", 0.25, 0.25, 0.25], ["Sn", "4b", 0.5, 0.5, 0.5]], "relaxed_in": "r²SCAN", "starting_structure": "a calculated one from the Alexandria database"}, "values": {"powder_d_pm_per_V": 121, "largest_d_with_pump_and_harmonic_polarised_alike_pm_per_V": 166, "light_polarised_for_that_d": "along [111]", "d_pm_per_V": {"d14": 144}, "refractive_index": 4.431, "miller_ratio_pm_per_V": 0.019}, "ground_state": {"method": "r²SCAN", "program": "dft", "energy_above_hull_meV_per_atom": 0, "magnetic_order": "none"}, "notes_on_the_results": {"notes": ["Miller's ratio is the powder's d over the cube of the mean linear susceptibility. The run bounds its own numerical error at 0.57 pm/V in an entry of d."]}, "run_times": {"this_property": ["r²SCAN DFPT Raman tensors and χ⁽²⁾ with their ground state (3 atoms, 6×6×6 k-mesh, 11×11×11 k-mesh for the density and further k-points of its own for the field's response): 23 s on 16 vCPUs (AMD EPYC)."]}}